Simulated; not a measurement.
{"formula": "C6H8Cl2N4O8", "space_group": "P2_1/c", "property": "Bader charges", "method": {"name": "r²SCAN+rVV10, with Bader's analysis of the density", "program": "our DFT code", "known_error": "In our tests on over 100 crystals, our DFT code's and VASP's mean charges of an element differed by 0.01 e in the median, and by about 0.3 e at most, in perchlorates, where our DFT code's match a calculation with all the electrons."}, "notes": ["Sites are numbered by element in the order of the structure's list, and are given only where an element's atoms differ by 0.05 e or more.", "A Bader charge is not an oxidation state: in a salt it's usually smaller, and in an alloy it also counts how the atoms share the space.", "Our own script averages the atoms' charges, and gives any maximum of the density on a bond between two like atoms of a non-metal or metalloid to those atoms.", "The remaining notes are on the crystal's structure and ground state.", "In a crystal of molecules, the gap in r²SCAN+rVV10 was typically 35 to 45% narrower than by G₀W₀ in our tests."], "values": {"mean_charges_e": {"C": 0.34, "H": 0.38, "O": -1.06, "N": -0.83, "Cl": 3.33}, "charges_of_unlike_sites_e": {"C1": 0.06, "C2": 0.48, "C3": 0.49, "H1": 0.2, "H2": 0.2, "H3": 0.56, "H4": 0.57}, "mean_basin_volumes_Å3": {"C": 10.2, "H": 3.5, "O": 15.9, "N": 11.7, "Cl": 5.4}}, "structure": {"cell": {"a": 4.94, "b": 13.778, "c": 8.863, "beta": 114.74}, "sites": [["C", "4e", 0.0605, 0.018, 0.4437], ["C", "4e", 0.1146, 0.1148, 0.4173], ["C", "4e", 0.1516, 0.5364, 0.84], ["H", "4e", 0.0787, 0.1814, 0.4702], ["H", "4e", 0.1507, 0.6135, 0.8185], ["H", "4e", 0.2841, 0.1736, 0.2516], ["H", "4e", 0.3085, 0.01, 0.1631], ["O", "4e", 0.2564, 0.7416, 0.4423], ["O", "4e", 0.2918, 0.5736, 0.5009], ["O", "4e", 0.3014, 0.1561, 0.015], ["O", "4e", 0.4262, 0.1854, 0.7887], ["N", "4e", 0.2323, 0.1157, 0.3068], ["N", "4e", 0.2561, 0.025, 0.2611], ["Cl", "4e", 0.4543, 0.6645, 0.5345]], "relaxed_in": "r²SCAN+rVV10", "starting_structure": "a measured one from the Crystallography Open Database"}, "ground_state": {"method": "r²SCAN+rVV10", "program": "our DFT code", "energy_above_hull_meV_per_atom": 771, "magnetic_order": "none"}, "notes_on_the_results": {"notes": ["The remaining notes are on the crystal's structure and ground state.", "Its volume ends 6% smaller than in the measured structure from which it began. The calculation leaves out thermal and zero-point expansion."]}, "run_times": {"this_property": ["Our DFT code, r²SCAN+rVV10 single point with Bader charges (56 atoms, 80 k-points): 63 s on 16 vCPUs (Intel Xeon)."]}}